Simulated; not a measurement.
{"series": "Ions by the loss of NH2 from GeCl₄₋ₙ(NH2)ₙ, in the gas", "what_changes": "the number of Cl ligands that NH2 replaces, n", "about": "These values are gathered from the members' own records, and the series may have further members that aren't given here. A pair of members is compared in the methods that have both. The methods disagree on it if two put it in opposite orders, each by more than any stated margin, and it's otherwise too close to tell if one is within that margin. Signs are counted likewise. A percentage is null where the mean size is within the margin. Agreement between methods doesn't show that they're right.", "quantities": [{"quantity": "the threshold at 0 K of dissociative attachment, with the electron on what is lost, in eV", "methods_and_checks": ["A threshold is the least energy that an electron has to bring for the parts at rest, with no barrier or resonance calculated, and a negative one means that the step gives out energy. Single points in PySCF, in a triple-zeta basis with diffuse functions (quadruple zeta for CCSD(T)), on ωB97X-D3(BJ) structures, with a shared spin–orbit shift and, unless the value is vertical, zero-point energy. A member may never have been made. Each ion has the lowest form that any start reached. Other isomers weren't searched for, and may lie lower. Thresholds of attachment aren't checked against measurements."], "members": [{"member": "e⁻ + GeCl3(NH2) → GeCl3 + NH2⁻", "ωB97M-V": 2.87, "PBE0-D3(BJ)": 2.87, "r²SCAN-D4": 2.75, "B2GP-PLYP-D3(BJ)": 2.9, "CCSD(T)": 2.93}, {"member": "e⁻ + GeCl2(NH2)2 → GeCl2(NH2) + NH2⁻", "ωB97M-V": 2.93, "PBE0-D3(BJ)": 2.93, "r²SCAN-D4": 2.8, "B2GP-PLYP-D3(BJ)": 2.97, "CCSD(T)": 3.0}, {"member": "e⁻ + GeCl(NH2)3 → GeCl(NH2)2 + NH2⁻", "ωB97M-V": 3.02, "PBE0-D3(BJ)": 3.02, "r²SCAN-D4": 2.88, "B2GP-PLYP-D3(BJ)": 3.04, "CCSD(T)": 3.06}, {"member": "e⁻ + Ge(NH2)4 → Ge(NH2)3 + NH2⁻", "ωB97M-V": 3.09, "PBE0-D3(BJ)": 3.07, "r²SCAN-D4": 2.92, "B2GP-PLYP-D3(BJ)": 3.12, "CCSD(T)": 3.14}], "agreement": {"margin": 0.05, "all methods": {"on_each_member's_sign": {"agree": 4, "disagree": 0}, "on_each_pair's_order": {"agree": 4, "disagree": 0, "too_close_to_tell": 2}}, "PBE0-D3(BJ) against ωB97M-V": {"on_each_member's_sign": {"agree": 4, "disagree": 0}, "on_each_pair's_order": {"agree": 5, "disagree": 0, "too_close_to_tell": 1}, "mean_difference": -0.005, "mean_absolute_difference_as_percent_of_the_mean_size": 0.2, "mean_absolute_difference_in_changes_between_members_as_percent_of_their_mean_size": 8.0}, "r²SCAN-D4 against ωB97M-V": {"on_each_member's_sign": {"agree": 4, "disagree": 0}, "on_each_pair's_order": {"agree": 4, "disagree": 0, "too_close_to_tell": 2}, "mean_difference": -0.14, "mean_absolute_difference_as_percent_of_the_mean_size": 4.7, "mean_absolute_difference_in_changes_between_members_as_percent_of_their_mean_size": 21.3}, "B2GP-PLYP-D3(BJ) against ωB97M-V": {"on_each_member's_sign": {"agree": 4, "disagree": 0}, "on_each_pair's_order": {"agree": 6, "disagree": 0}, "mean_difference": 0.03, "mean_absolute_difference_as_percent_of_the_mean_size": 1.0, "mean_absolute_difference_in_changes_between_members_as_percent_of_their_mean_size": 8.0}, "CCSD(T) against ωB97M-V": {"on_each_member's_sign": {"agree": 4, "disagree": 0}, "on_each_pair's_order": {"agree": 6, "disagree": 0}, "mean_difference": 0.055, "mean_absolute_difference_as_percent_of_the_mean_size": 1.8, "mean_absolute_difference_in_changes_between_members_as_percent_of_their_mean_size": 13.3}}}, {"quantity": "the threshold at 0 K of dissociative ionisation, in eV", "methods_and_checks": ["A threshold is the least energy that an electron has to bring for the parts at rest, with no barrier or resonance calculated, and a negative one means that the step gives out energy. Single points in PySCF, in a triple-zeta basis with diffuse functions (quadruple zeta for CCSD(T)), on ωB97X-D3(BJ) structures, with a shared spin–orbit shift and, unless the value is vertical, zero-point energy. A member may never have been made. Each ion has the lowest form that any start reached. Other isomers weren't searched for, and may lie lower. The check that follows covers only the members that are marked as within it. On 16 measured thresholds of dissociative ionisation (of halomethanes, three hydrides and three carbonyls), ωB97M-V is off by a mean of 0.25 eV (2.1%), which passes the limit of 3% that was set beforehand, as do its trends."], "members": [{"member": "e⁻ + GeCl3(NH2) → GeCl3⁺ + NH2 + 2 e⁻", "ωB97M-V": 12.02, "PBE0-D3(BJ)": 11.94, "r²SCAN-D4": 11.88, "B2GP-PLYP-D3(BJ)": 12.01, "CCSD(T)": 12.09}, {"member": "e⁻ + GeCl2(NH2)2 → GeCl2(NH2)⁺ + NH2 + 2 e⁻", "ωB97M-V": 11.28, "PBE0-D3(BJ)": 11.19, "r²SCAN-D4": 11.14, "B2GP-PLYP-D3(BJ)": 11.25, "CCSD(T)": 11.34}, {"member": "e⁻ + GeCl(NH2)3 → GeCl(NH2)2⁺ + NH2 + 2 e⁻", "ωB97M-V": 10.51, "PBE0-D3(BJ)": 10.43, "r²SCAN-D4": 10.38, "B2GP-PLYP-D3(BJ)": 10.48, "CCSD(T)": 10.57}, {"member": "e⁻ + Ge(NH2)4 → Ge(NH2)3⁺ + NH2 + 2 e⁻", "ωB97M-V": 9.79, "PBE0-D3(BJ)": 9.69, "r²SCAN-D4": 9.66, "B2GP-PLYP-D3(BJ)": 9.77, "CCSD(T)": 9.88}], "agreement": {"margin": 0.05, "all methods": {"on_each_member's_sign": {"agree": 4, "disagree": 0}, "on_each_pair's_order": {"agree": 6, "disagree": 0}}, "PBE0-D3(BJ) against ωB97M-V": {"on_each_member's_sign": {"agree": 4, "disagree": 0}, "on_each_pair's_order": {"agree": 6, "disagree": 0}, "mean_difference": -0.0875, "mean_absolute_difference_as_percent_of_the_mean_size": 0.8, "mean_absolute_difference_in_changes_between_members_as_percent_of_their_mean_size": 0.9}, "r²SCAN-D4 against ωB97M-V": {"on_each_member's_sign": {"agree": 4, "disagree": 0}, "on_each_pair's_order": {"agree": 6, "disagree": 0}, "mean_difference": -0.135, "mean_absolute_difference_as_percent_of_the_mean_size": 1.2, "mean_absolute_difference_in_changes_between_members_as_percent_of_their_mean_size": 0.5}, "B2GP-PLYP-D3(BJ) against ωB97M-V": {"on_each_member's_sign": {"agree": 4, "disagree": 0}, "on_each_pair's_order": {"agree": 6, "disagree": 0}, "mean_difference": -0.0225, "mean_absolute_difference_as_percent_of_the_mean_size": 0.2, "mean_absolute_difference_in_changes_between_members_as_percent_of_their_mean_size": 0.9}, "CCSD(T) against ωB97M-V": {"on_each_member's_sign": {"agree": 4, "disagree": 0}, "on_each_pair's_order": {"agree": 6, "disagree": 0}, "mean_difference": 0.07, "mean_absolute_difference_as_percent_of_the_mean_size": 0.6, "mean_absolute_difference_in_changes_between_members_as_percent_of_their_mean_size": 1.3}}}, {"quantity": "the threshold at 0 K of dissociative attachment, with the electron on what remains, in eV", "methods_and_checks": ["A threshold is the least energy that an electron has to bring for the parts at rest, with no barrier or resonance calculated, and a negative one means that the step gives out energy. Single points in PySCF, in a triple-zeta basis with diffuse functions (quadruple zeta for CCSD(T)), on ωB97X-D3(BJ) structures, with a shared spin–orbit shift and, unless the value is vertical, zero-point energy. A member may never have been made. Each ion has the lowest form that any start reached. Other isomers weren't searched for, and may lie lower. Thresholds of attachment aren't checked against measurements."], "members": [{"member": "e⁻ + GeCl3(NH2) → GeCl3⁻ + NH2", "ωB97M-V": -0.34, "PBE0-D3(BJ)": -0.32, "r²SCAN-D4": -0.43, "B2GP-PLYP-D3(BJ)": -0.26, "CCSD(T)": -0.19}, {"member": "e⁻ + GeCl2(NH2)2 → GeCl2(NH2)⁻ + NH2", "ωB97M-V": 0.46, "PBE0-D3(BJ)": 0.5, "r²SCAN-D4": 0.39, "B2GP-PLYP-D3(BJ)": 0.55, "CCSD(T)": 0.6}, {"member": "e⁻ + GeCl(NH2)3 → GeCl(NH2)2⁻ + NH2", "ωB97M-V": 1.2, "PBE0-D3(BJ)": 1.25, "r²SCAN-D4": 1.11, "B2GP-PLYP-D3(BJ)": 1.29, "CCSD(T)": 1.31}, {"member": "e⁻ + Ge(NH2)4 → Ge(NH2)3⁻ + NH2", "ωB97M-V": 2.23, "PBE0-D3(BJ)": 2.23, "r²SCAN-D4": 2.1, "B2GP-PLYP-D3(BJ)": 2.3, "CCSD(T)": 2.3}], "agreement": {"margin": 0.05, "all methods": {"on_each_member's_sign": {"agree": 4, "disagree": 0}, "on_each_pair's_order": {"agree": 6, "disagree": 0}}, "PBE0-D3(BJ) against ωB97M-V": {"on_each_member's_sign": {"agree": 4, "disagree": 0}, "on_each_pair's_order": {"agree": 6, "disagree": 0}, "mean_difference": 0.0275, "mean_absolute_difference_as_percent_of_the_mean_size": 2.6, "mean_absolute_difference_in_changes_between_members_as_percent_of_their_mean_size": 2.0}, "r²SCAN-D4 against ωB97M-V": {"on_each_member's_sign": {"agree": 4, "disagree": 0}, "on_each_pair's_order": {"agree": 6, "disagree": 0}, "mean_difference": -0.095, "mean_absolute_difference_as_percent_of_the_mean_size": 9.0, "mean_absolute_difference_in_changes_between_members_as_percent_of_their_mean_size": 2.1}, "B2GP-PLYP-D3(BJ) against ωB97M-V": {"on_each_member's_sign": {"agree": 4, "disagree": 0}, "on_each_pair's_order": {"agree": 6, "disagree": 0}, "mean_difference": 0.0825, "mean_absolute_difference_as_percent_of_the_mean_size": 7.8, "mean_absolute_difference_in_changes_between_members_as_percent_of_their_mean_size": 0.8}, "CCSD(T) against ωB97M-V": {"on_each_member's_sign": {"agree": 4, "disagree": 0}, "on_each_pair's_order": {"agree": 6, "disagree": 0}, "mean_difference": 0.117, "mean_absolute_difference_as_percent_of_the_mean_size": 11.1, "mean_absolute_difference_in_changes_between_members_as_percent_of_their_mean_size": 3.2}}}]}